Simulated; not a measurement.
{"series": "B in the voids of amorphous compounds that are half Ta", "what_changes": "the other half", "about": "These values are gathered from the members' own records, and the series may have further members that aren't given here. A pair of members is compared in the methods that have both. The methods disagree on it if two put it in opposite orders, each by more than any stated margin, and it's otherwise too close to tell if one is within that margin. Signs are counted likewise. A percentage is null where the mean size is within the margin. Agreement between methods doesn't show that they're right.", "quantities": [{"quantity": "the mean solution energy of an extra atom that was put into a void, against its element, in eV", "methods_and_checks": ["Plane-wave PAW DFT, on paths that a learned potential proposed, in cells of 100 to 120 atoms that learned potentials quenched. The other methods are single points on them, and PBEsol's and RPBE's are scaled to their own volumes. This missed its check. It rests on three loose measurements of Cu's activation energy, with a mark of 25% on average. The last probably includes the energy of solution, and our mean top over the element is 58% under it. We found no value that we could use for amorphous Ta–N, Ta–Si–N, Ti–Si–N, W–N or a carbide. In 32 scored cases in metallic glasses the same barrier was on average 53% off, and too low in all. So these single hops' barriers and rates shouldn't be taken for those of long-range diffusion. No solution energy was checked. Sites differ, so in nitrides and carbides a case's mean solution energy has a standard error of about 0.24 eV (34% of its typical size), and its mean barrier one of 0.23 eV (18%). In other hosts those are 0.16 eV (26%) and 0.18 eV (16%)."], "members": [{"member": "amorphous TaC", "note": "Its record has doubts on 2 of 6 places.", "r²SCAN": 0.24, "PBEsol": -0.01, "RPBE": 0.19}, {"member": "amorphous Ta₅₀C₂₅N₂₅", "r²SCAN": 0.04, "PBEsol": -0.27, "RPBE": 0.07}, {"member": "amorphous TaN", "r²SCAN": 0.53, "PBEsol": 0.27, "RPBE": 0.58}, {"member": "amorphous Ta₅₀N₃₂O₁₈", "note": "Its record has doubts on 2 of 6 places.", "r²SCAN": 0.16, "PBEsol": 0.09, "RPBE": 0.35}], "agreement": {"margin": 0.05, "all methods": {"on_each_member's_sign": {"agree": 2, "disagree": 1, "too_close_to_tell": 1}, "on_each_pair's_order": {"agree": 5, "disagree": 1}}, "PBEsol against r²SCAN": {"on_each_member's_sign": {"agree": 2, "disagree": 0, "too_close_to_tell": 2}, "on_each_pair's_order": {"agree": 5, "disagree": 1}, "mean_difference": -0.223, "mean_absolute_difference_as_percent_of_the_mean_size": 91.8, "mean_absolute_difference_in_changes_between_members_as_percent_of_their_mean_size": 47.1}, "RPBE against r²SCAN": {"on_each_member's_sign": {"agree": 3, "disagree": 0, "too_close_to_tell": 1}, "on_each_pair's_order": {"agree": 5, "disagree": 1}, "mean_difference": 0.055, "mean_absolute_difference_as_percent_of_the_mean_size": 33.0, "mean_absolute_difference_in_changes_between_members_as_percent_of_their_mean_size": 47.7}}}, {"quantity": "the mean barrier of the lowest single hop that was found from where it came to rest, in eV", "methods_and_checks": ["Plane-wave PAW DFT, on paths that a learned potential proposed, in cells of 100 to 120 atoms that learned potentials quenched. The other methods are single points on them, and PBEsol's and RPBE's are scaled to their own volumes. This missed its check. It rests on three loose measurements of Cu's activation energy, with a mark of 25% on average. The last probably includes the energy of solution, and our mean top over the element is 58% under it. We found no value that we could use for amorphous Ta–N, Ta–Si–N, Ti–Si–N, W–N or a carbide. In 32 scored cases in metallic glasses the same barrier was on average 53% off, and too low in all. So these single hops' barriers and rates shouldn't be taken for those of long-range diffusion. No solution energy was checked. Sites differ, so in nitrides and carbides a case's mean solution energy has a standard error of about 0.24 eV (34% of its typical size), and its mean barrier one of 0.23 eV (18%). In other hosts those are 0.16 eV (26%) and 0.18 eV (16%)."], "members": [{"member": "amorphous TaC", "note": "Its record has doubts on 2 of 6 places.", "r²SCAN": 0.87, "PBEsol": 0.65, "RPBE": 0.79}, {"member": "amorphous Ta₅₀C₂₅N₂₅", "r²SCAN": 1.08, "PBEsol": 1.06, "RPBE": 0.95}, {"member": "amorphous TaN", "r²SCAN": 1.08, "PBEsol": 1.05, "RPBE": 0.99}, {"member": "amorphous Ta₅₀N₃₂O₁₈", "note": "Its record has doubts on 2 of 6 places.", "r²SCAN": 1.22, "PBEsol": 1.13, "RPBE": 1.04}], "agreement": {"margin": 0.05, "all methods": {"on_each_member's_sign": {"agree": 4, "disagree": 0}, "on_each_pair's_order": {"agree": 4, "disagree": 0, "too_close_to_tell": 2}}, "PBEsol against r²SCAN": {"on_each_member's_sign": {"agree": 4, "disagree": 0}, "on_each_pair's_order": {"agree": 5, "disagree": 0, "too_close_to_tell": 1}, "mean_difference": -0.09, "mean_absolute_difference_as_percent_of_the_mean_size": 8.5, "mean_absolute_difference_in_changes_between_members_as_percent_of_their_mean_size": 62.9}, "RPBE against r²SCAN": {"on_each_member's_sign": {"agree": 4, "disagree": 0}, "on_each_pair's_order": {"agree": 4, "disagree": 0, "too_close_to_tell": 2}, "mean_difference": -0.12, "mean_absolute_difference_as_percent_of_the_mean_size": 11.3, "mean_absolute_difference_in_changes_between_members_as_percent_of_their_mean_size": 32.4}}}, {"quantity": "the mean energy at that hop's top, against the guest's element, in eV", "methods_and_checks": ["Plane-wave PAW DFT, on paths that a learned potential proposed, in cells of 100 to 120 atoms that learned potentials quenched. The other methods are single points on them, and PBEsol's and RPBE's are scaled to their own volumes. This missed its check. It rests on three loose measurements of Cu's activation energy, with a mark of 25% on average. The last probably includes the energy of solution, and our mean top over the element is 58% under it. We found no value that we could use for amorphous Ta–N, Ta–Si–N, Ti–Si–N, W–N or a carbide. In 32 scored cases in metallic glasses the same barrier was on average 53% off, and too low in all. So these single hops' barriers and rates shouldn't be taken for those of long-range diffusion. No solution energy was checked. Sites differ, so in nitrides and carbides a case's mean solution energy has a standard error of about 0.24 eV (34% of its typical size), and its mean barrier one of 0.23 eV (18%). In other hosts those are 0.16 eV (26%) and 0.18 eV (16%)."], "members": [{"member": "amorphous TaC", "note": "Its record has doubts on 2 of 6 places.", "r²SCAN": 1.11, "PBEsol": 0.64, "RPBE": 0.98}, {"member": "amorphous Ta₅₀C₂₅N₂₅", "r²SCAN": 1.11, "PBEsol": 0.79, "RPBE": 1.02}, {"member": "amorphous TaN", "r²SCAN": 1.61, "PBEsol": 1.33, "RPBE": 1.57}, {"member": "amorphous Ta₅₀N₃₂O₁₈", "note": "Its record has doubts on 2 of 6 places.", "r²SCAN": 1.39, "PBEsol": 1.21, "RPBE": 1.39}], "agreement": {"margin": 0.05, "all methods": {"on_each_member's_sign": {"agree": 4, "disagree": 0}, "on_each_pair's_order": {"agree": 5, "disagree": 0, "too_close_to_tell": 1}}, "PBEsol against r²SCAN": {"on_each_member's_sign": {"agree": 4, "disagree": 0}, "on_each_pair's_order": {"agree": 5, "disagree": 0, "too_close_to_tell": 1}, "mean_difference": -0.312, "mean_absolute_difference_as_percent_of_the_mean_size": 23.9, "mean_absolute_difference_in_changes_between_members_as_percent_of_their_mean_size": 51.1}, "RPBE against r²SCAN": {"on_each_member's_sign": {"agree": 4, "disagree": 0}, "on_each_pair's_order": {"agree": 5, "disagree": 0, "too_close_to_tell": 1}, "mean_difference": -0.065, "mean_absolute_difference_as_percent_of_the_mean_size": 5.0, "mean_absolute_difference_in_changes_between_members_as_percent_of_their_mean_size": 24.7}}}]}